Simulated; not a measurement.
{"formula": "LaNbO4", "space_group": "I4_1/a", "property": "relaxed structure and ground state", "method": {"name": "revPBE+D3", "program": "dft", "in_general": "The crystal is relaxed with density functional theory in a plane-wave PAW code, using revPBE+D3, with spin. That is revPBE, a GGA functional, with the D3(BJ) correction for dispersion forces. DFT starts from a learned potential's guess (PET-MAD or PET-OMat) where that lies near the starting structure, and from the starting structure too where the guess goes far. A few collinear magnetic orders are tried wherever a moment survives, and the relaxation keeps the starting symmetry unless such an order lowers it. All this is at 0 K, for perfectly ordered crystals, without zero-point energy, spin–orbit coupling or a Hubbard U."}, "values": {"volume_Å3_per_atom": 14.13, "density_g_per_cm3": 5.79, "formation_energy_eV_per_atom": -3.076, "band_gap_eV": 4.17, "least_direct_gap_eV": 4.26, "magnetic_order": "none"}, "structure": {"origin_choice": 2, "cell": {"a": 5.401, "c": 11.627}, "sites": [["La", "4a", 0, 0.25, 0.125], ["Nb", "4b", 0, 0.25, 0.625], ["O", "16f", 0.1612, 0.0053, 0.7111]], "relaxed_in": "revPBE+D3", "starting_structure": "a measured one from the Crystallography Open Database", "before_relaxation": {"space_group": "C2/c", "cell": {"a": 7.358, "b": 11.542, "c": 5.216, "beta": 130.93}, "sites": [["La", "4e", 0, 0.1294, 0.25], ["Nb", "4e", 0, 0.6037, 0.25], ["O", "8f", 0.1442, 0.2964, 0.6553], ["O", "8f", 0.2359, 0.4661, 0.1838]]}}, "measured": ["The calculation began from the structure of COD 1525401 (Physica Status Solidi, Sectio A: Applied Research 50, 695, 1978)."], "notes_on_the_results": {"notes": ["Relaxed LaNbO₄: space group I4_1/a, 12 atoms in the primitive cell, 14.13 Å³ per atom, 5.79 g/cm³", "The crystal began in space group C2/c with 12 atoms in the primitive cell, and ended within 0.03 Å of this higher symmetry.", "Neighbours: La has 8 O (4 at 2.50 and 4 at 2.51 Å) [LaO₈ triangular dodecahedron]. Nb has 4 O at 1.87 Å [NbO₄ tetrahedron, angles 107 to 115°]. O has 1 Nb at 1.87 Å and 2 La at 2.50 and 2.51 Å. The shortest La–Nb distance is 3.82 Å, La–La 3.97 Å and Nb–Nb 3.97 Å.", "Formation energy: −3.076 eV per atom, from double hcp La (space group P6_3/mmc), bcc Nb (space group Im-3m) and O₂ molecules.", "Magnetism: no moments survive from a start with parallel spins.", "Band gap (revPBE+D3): 4.17 eV, indirect, from the zone-boundary point k = (0, 0, 1) to a point near k = (0.41, 0.51, 0). The least direct gap is 4.26 eV, at the zone-boundary point k = (0, 0, 1). Here k is in the reciprocal axes of the conventional cell."]}, "run_times": {"this_calculation": ["revPBE+D3 single point (12 atoms, 60 k-points, spin-polarised): 5 s on 4 vCPUs (AMD EPYC).", "revPBE+D3 relaxation, 2 runs (12 atoms, 60 k-points): 11 s (4 steps) and 12 s (11 steps) on 4 vCPUs.", "revPBE+D3 relaxation (12 atoms, 245 k-points, 2 steps): 5 s on 16 vCPUs (AMD EPYC).", "revPBE+D3 single point with band energies, 2 runs (12 atoms, 60 k-points): 9 s (bands at 67 k-points) and 15 s (bands at 125 k-points) on 4 vCPUs (Intel Xeon).", "s-dftd3, D3 dispersion energies at several volumes (12 atoms): 2 s on 4 vCPUs (AMD EPYC).", "Together these used 4.9 vCPU-minutes."]}}